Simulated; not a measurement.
{"material": "amorphous Al₇₆B₁₅Si₉ oxide", "family": "silicate glasses and oxynitrides", "design": {"base": "Al", "second": "Si", "second_percent": 9, "third": "B", "third_percent": 15, "fourth": null, "fourth_percent": 0, "nitrogen": 0}, "nominal_atomic_percent": {"Al": 29.86, "B": 5.89, "O": 60.71, "Si": 3.54}, "method": "One cell of this glass, which learned potentials quenched from the melt and DFT then relaxed. One cell's values scatter about the glass's. Springs kept the hot anions from pairing. So fast a quench leaves more disorder than a real glass has, and the composition may really crystallise or unmix. VASP then calculated the cells in r²SCAN+rVV10 at one k-point, without spin. A cell counts as relaxed if no force is over 0.15 eV/Å. A learned potential proposes how the ions follow a strain or a field, and directions in which it slides are pinned. That can leave one cell's modulus a fifth too high. The moduli are Voigt's averages, an upper bound. Neighbours are counted within 1.32 times the cation's usual distance to its three nearest anions, and their means are over the cations. The mean bond length averages each kind of bond's median. The formation energy is from the elements' crystals and molecules, whose runs had their own cutoff and k-meshes, with no correction. The electrons' responses are plain r²SCAN's. The spectrum is of independent electrons on a finer mesh, with the empty bands raised by HSE06's shift. Tauc's line is fitted where α is 30,000 to 200,000 per cm, and no gap is given where it ends well below the cells' lowest transitions. The index is at 633 nm, from ε∞ in a finite field, with that spectrum's dispersion.", "check_against_measurements": {"summary": "Against measurements on dense films and bulk glasses of oxides and oxynitrides, this method's mean error, and its root-mean-square error in a change, were: density 1% low and 5% (45 cases); Young's modulus 18% low and 21% (29 cases); index 1% high and 3% (34 cases); dielectric constant κ 3% low and 37% (76 cases); Tauc gap 13% low and 23% (31 cases, and 1 with no value). Over amorphous materials of all sorts, they were 1% high and 2% for 50 bond lengths, and 1% high and 13% for 53 coordination numbers. No formation energy or thermal conductivity was compared.", "properties": {"density": {"bar": "met", "least_change_taken_as_resolved": "12%"}, "Young's modulus": {"bar": "missed, with an error in a change of 21% (23% among films), against a bar of 11% and 64% for predicting no change", "least_change_taken_as_resolved": "26%"}, "refractive index": {"bar": "missed, with an error in a change of 4.1% among films, against a bar of 3.5% and 19% for predicting no change", "least_change_taken_as_resolved": "7%"}, "dielectric constant κ": {"bar": "missed, with an error in a change of 37% (45% among films), against a bar of 15% and 90% for predicting no change", "least_change_taken_as_resolved": "45%"}, "Tauc gap": {"bar": "missed, with an error in a change of 23%, against a bar of 9% and 39% for predicting no change", "least_change_taken_as_resolved": "26%"}, "mean bond length": {"bar": "missed, with an error in a change of 2.7% among films, against a bar of 2% and 22% for predicting no change", "least_change_taken_as_resolved": "4%"}, "mean coordination number": {"bar": "missed, with an error in a change of 13% (15% among films), against a bar of 10% and 69% for predicting no change", "least_change_taken_as_resolved": "17%"}}}, "atoms_in_the_cell": {"Al": 30, "B": 6, "O": 60, "Si": 3}, "density_g_per_cm3": 2.885, "youngs_modulus_gpa": 129.81, "mean_coordination": 4.231, "mean_bond_length_angstrom": 1.746, "formation_energy_ev_per_atom": -3.086, "static_dielectric_constant": 7.268, "refractive_index": 1.626, "tauc_gap_ev": 6.07, "bulk_modulus_gpa": 109.214, "shear_modulus_gpa": 49.854, "electronic_dielectric_constant": 2.609, "hse06_gap_between_levels_at_gamma_ev": 5.748, "failures": [], "structure_from_the_learned_potential": {"cubic_cell_side_angstrom": 10.341, "positions_angstrom": {"Al": [[4.39, 7.252, 4.085], [7.488, 9.139, 4.826], [0.713, 2.876, 6.515], [9.538, 5.672, 6.372], [9.792, 7.035, 3.576], [3.55, 7.121, 0.216], [7.659, 3.787, 9.92], [0.008, 9.527, 4.666], [1.845, 5.879, 5.44], [1.137, 9.779, 10.338], [9.243, 1.006, 9.03], [6.861, 1.022, 0.561], [8.379, 2.982, 6.936], [2.567, 0.41, 5.804], [5.724, 4.37, 8.142], [4.814, 10.263, 3.701], [3.392, 8.054, 7.282], [5.217, 2.655, 3.172], [8.689, 5.916, 1.173], [3.04, 4.245, 3.414], [4.2, 3.921, 0.43], [5.407, 9.427, 6.385], [1.328, 7.045, 8.457], [1.162, 2.743, 10.101], [7.769, 3.196, 2.556], [2.057, 9.221, 2.941], [6.621, 5.674, 3.422], [3.21, 0.981, 1.025], [6.305, 8.246, 1.753], [3.402, 3.207, 6.192]], "B": [[6.743, 1.381, 5.262], [0.354, 3.301, 2.49], [10.27, 5.151, 9.148], [9.736, 1.708, 4.176], [1.001, 6.746, 0.936], [0.966, 9.318, 7.383]], "O": [[5.97, 1.35, 4.158], [4.23, 1.061, 2.447], [4.299, 8.021, 5.793], [5.759, 3.936, 9.901], [9.668, 3.976, 6.371], [0.266, 3.172, 1.179], [3.75, 8.773, 3.254], [3.904, 3.132, 4.497], [3.041, 7.525, 8.928], [2.072, 7.585, 1.186], [6.596, 2.096, 1.878], [4.808, 9.227, 8.046], [9.552, 1.824, 7.548], [6.748, 8.196, 6.231], [1.363, 3.831, 3.177], [0.768, 8.799, 8.676], [8.927, 8.326, 4.505], [8.085, 1.992, 10.023], [8.254, 6.216, 2.999], [7.343, 9.752, 1.206], [0.553, 1.061, 9.743], [0.65, 3.94, 8.927], [0.311, 2.008, 5.05], [5.402, 0.61, 10.049], [8.399, 9.797, 9.238], [9.434, 2.769, 3.168], [3.558, 5.451, 0.184], [6.556, 3.945, 3.572], [0.725, 8.273, 3.498], [4.605, 3.421, 7.333], [1.803, 0.043, 1.619], [2.918, 2.556, 0.21], [0.896, 6.212, 9.998], [3.063, 10.103, 9.958], [2.056, 6.962, 6.792], [0.029, 9.462, 6.466], [0.164, 6.137, 4.967], [5.529, 6.791, 2.494], [9.04, 5.125, 9.847], [4.275, 0.163, 5.449], [7.427, 3.815, 8.119], [5.682, 6.06, 7.594], [2.275, 1.894, 6.686], [7.895, 5.914, 6.108], [10.035, 8.987, 0.738], [7.409, 2.446, 5.644], [0.01, 6.376, 1.814], [10.247, 6.051, 7.952], [6.87, 0.137, 5.9], [6.259, 9.103, 3.505], [4.245, 3.823, 2.179], [7.808, 7.49, 0.686], [9.186, 0.473, 4.043], [7.798, 4.381, 1.294], [5.736, 6.218, 4.864], [2.316, 9.55, 7.094], [4.937, 8.387, 0.364], [1.704, 10.26, 4.392], [3.059, 5.946, 4.103], [1.961, 4.26, 6.093]], "Si": [[4.59, 9.642, 9.609], [8.513, 8.973, 0.285], [6.474, 6.576, 6.301]]}}, "structure_relaxed_by_dft": {"cubic_cell_side_angstrom": 10.337, "positions_angstrom": {"Al": [[4.379, 7.247, 4.084], [7.5, 9.155, 4.818], [0.71, 2.876, 6.526], [9.526, 5.674, 6.37], [9.792, 7.023, 3.574], [3.556, 7.121, 0.217], [7.663, 3.784, 9.919], [0.008, 9.511, 4.664], [1.843, 5.879, 5.436], [1.139, 9.77, 10.334], [9.241, 0.999, 9.021], [6.859, 1.028, 0.563], [8.376, 2.986, 6.942], [2.569, 0.41, 5.799], [5.723, 4.373, 8.15], [4.812, 10.26, 3.697], [3.397, 8.052, 7.28], [5.209, 2.655, 3.17], [8.679, 5.913, 1.173], [3.033, 4.242, 3.413], [4.195, 3.917, 0.43], [5.411, 9.425, 6.381], [1.335, 7.038, 8.453], [1.166, 2.733, 10.086], [7.761, 3.194, 2.561], [2.055, 9.216, 2.939], [6.614, 5.679, 3.427], [3.201, 0.979, 1.03], [6.293, 8.246, 1.751], [3.399, 3.204, 6.194]], "B": [[6.738, 1.392, 5.262], [0.353, 3.301, 2.482], [10.276, 5.147, 9.145], [9.728, 1.711, 4.181], [1.004, 6.738, 0.937], [0.965, 9.315, 7.382]], "O": [[5.963, 1.357, 4.156], [4.226, 1.061, 2.447], [4.304, 8.017, 5.791], [5.761, 3.932, 9.909], [9.664, 3.98, 6.378], [0.276, 3.167, 1.169], [3.746, 8.77, 3.257], [3.896, 3.128, 4.498], [3.048, 7.52, 8.926], [2.073, 7.588, 1.182], [6.59, 2.096, 1.881], [4.807, 9.227, 8.042], [9.553, 1.825, 7.544], [6.752, 8.196, 6.218], [1.357, 3.839, 3.175], [0.774, 8.791, 8.68], [8.928, 8.317, 4.496], [8.087, 1.987, 10.014], [8.246, 6.216, 2.999], [7.34, 9.748, 1.194], [0.555, 1.054, 9.734], [0.66, 3.931, 8.914], [0.305, 2.029, 5.05], [5.401, 0.617, 10.048], [8.403, 9.783, 9.218], [9.427, 2.759, 3.155], [3.565, 5.452, 0.184], [6.546, 3.948, 3.572], [0.74, 8.255, 3.506], [4.599, 3.429, 7.338], [1.799, 0.041, 1.621], [2.921, 2.551, 0.202], [0.904, 6.2, 9.993], [3.056, 10.101, 9.954], [2.058, 6.964, 6.785], [0.026, 9.458, 6.463], [0.163, 6.121, 4.964], [5.522, 6.793, 2.5], [9.044, 5.117, 9.846], [4.274, 0.159, 5.444], [7.424, 3.817, 8.123], [5.687, 6.063, 7.605], [2.272, 1.891, 6.685], [7.885, 5.905, 6.097], [10.031, 8.977, 0.737], [7.402, 2.457, 5.654], [0.006, 6.369, 1.814], [10.246, 6.051, 7.944], [6.865, 0.143, 5.898], [6.262, 9.108, 3.499], [4.234, 3.819, 2.179], [7.797, 7.479, 0.675], [9.172, 0.47, 4.061], [7.803, 4.372, 1.296], [5.722, 6.213, 4.866], [2.318, 9.546, 7.088], [4.933, 8.389, 0.366], [1.696, 10.262, 4.39], [3.053, 5.942, 4.101], [1.965, 4.263, 6.097]], "Si": [[4.586, 9.646, 9.604], [8.507, 8.959, 0.274], [6.467, 6.578, 6.299]]}}, "run_times": ["melt and quench on the learned potential PET-MAD-S 1.6 (with VASP's single points, to correct its pressure), 6 runs (99 to 102 atoms): 4,370 to 7,529 s each on 4 vCPUs (AMD EPYC).", "r²SCAN+rVV10 relaxation in VASP, 6 runs (99 to 102 atoms): 259 to 425 s each on 16 vCPUs (AMD EPYC, Intel Xeon).", "r²SCAN response to a field in VASP, 4 runs (99 to 102 atoms): 606 to 972 s each on 16 vCPUs (AMD EPYC, Intel Xeon).", "r²SCAN+rVV10 force constants in VASP, 4 runs (99 to 102 atoms): 427 to 769 s each on 16 vCPUs (AMD EPYC).", "r²SCAN+rVV10 elastic constants in VASP, 6 runs (99 to 102 atoms): 474 to 1,061 s each on 16 vCPUs (AMD EPYC, Intel Xeon).", "HSE06 levels in VASP, 4 runs (99 to 102 atoms): 95 to 175 s each on 16 vCPUs (AMD EPYC).", "r²SCAN optical spectrum in VASP, 4 runs (99 to 102 atoms): 353 to 660 s each on 16 vCPUs (AMD EPYC)."]}